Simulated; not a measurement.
{"material": "amorphous SiO₂/largely crystalline HfO₂ with an oxide layer of 50% Ac and 50% Ge", "family": "dipole layers between amorphous silica and largely crystalline hafnia", "design": {"dopant": "Ge", "codopant": "Ac", "share": 50}, "added_cations_1e14_per_cm2": {"Ac": 3.63, "Ge": 3.63}, "method": "Learned potentials made this structure. NEP89 quenched the two films, and PET-MAD relaxed them, and then, with every mass set to 25 u, melted the middle of the stack at 5000 K, held it at 3200 K for 4.5 ps, cooled it to 1400 K in 9 ps and then to 100 K, and relaxed it. r²SCAN at 500 eV (PAW, Γ point, dipole correction) then relaxed it for up to 12 steps, towards 0.12 eV/Å. Atoms tagged 0 stayed where the potentials put them, and those tagged 2 moved as one body. The undoped stacks' and crystalline oxides' values were calculated beforehand in the DFT code, with the same PAW files. A threshold shift is the vacuum step of a blank, which is the same stack with a layer of HfO₂, less this stack's.", "check_against_measurements": "This method missed its check: for six elements, differences between mean shifts were 0.32 V off, where 0.25 was allowed and predicting no change gives 0.44. That supports a large change's direction, and not its size. The other quantities are unchecked. No measured shift was compared for Ac. No measured shift was compared for Ge.", "limits": "There is no silicon channel, gate metal or fixed charge, and the layer was put at the interface by hand. The potentials have no explicit long-range electrostatics. PET-MAD's energies favour large dipoles more than r²SCAN's do, so it probably exaggerates differences between layers. The slab's free faces can set its gap. The melt's height is fixed by an assumed volume for each oxide, which the added thickness mostly repeats.", "note": "This is one small glass. Its step scatters from glass to glass by 0.6 to 1.2 V, depending on the layer, so only the mean of many is a prediction. A state's shares are as the DFT code divides it among the atoms, and another division would give other shares.", "zero_of_the_shifts": "The blank only adds HfO₂ to HfO₂, which should shift nothing, yet its vacuum step lies 0.26 ± 0.05 V from that of the stack with no layer, for an unknown cause. So the zero of these shifts is unsure by about that much, and those from the blank were mostly more negative than the measured ones.", "threshold_shift_of_all_cells_V": {"mean": -0.442, "standard_error": 0.082, "cells": 124, "mean_from_the_stack_with_no_layer": -0.177}, "r2SCAN": {"vacuum_step_hafnia_less_silica_eV": -1.341, "slab_gap_eV": 4.191, "highest_filled_state_shares": {"O": 0.94, "Si": 0.0, "Hf": 0.05, "Ge": 0.0, "Ac": 0.0}, "lowest_empty_state_shares": {"O": 0.54, "Si": 0.02, "Hf": 0.31, "Ge": 0.05, "Ac": 0.08}, "threshold_shift_V": 0.051, "largest_force_left_eV_per_angstrom": 0.11, "dopants": {"Ac": {"effective_coordination_number": 5.72, "oxygen_bond_angstrom": 2.505, "share_of_its_oxygens_on_Si": 0.32, "share_of_its_oxygens_on_Hf": 0.58}, "Ge": {"effective_coordination_number": 3.96, "oxygen_bond_angstrom": 1.746, "share_of_its_oxygens_on_Si": 0.4, "share_of_its_oxygens_on_Hf": 0.33}}, "Si_O_Si_bridges": 40, "oxygens_on_one_Si": 16, "O_O_bonds": 0}, "structure_from_the_learned_potentials": {"cell_angstrom": [10.5, 10.5, 29.0], "elements": "O O O Si O Si Si Si Si O O O Si O O Si O O Si O Si O O Si O Si O Si O Si O O O O O Si O O Si O Si O O O O O O Si O O O O O O O Si O Si Si Si Si O Si O O O O O Si O O O O Hf O Hf Hf O O O O O O O O O Hf Hf O O O Hf O Hf O O O O Hf O Hf O O O Hf O Hf Hf O O O O Hf Hf Hf O Hf Hf O Hf O O O Hf Hf Hf O O O Hf O Hf O O O O O O O O Hf O O O O O O Ge O O Ac O O Ac O Ac Ge Ge O Ge Ac O O O O O", "tags": "1010011110010111110000110000100011111101010100100001000111101011010101002212212212222111212111222221221121112122122111121111221212211121211112221111111111111111111111", "positions_angstrom": [[3.122, 5.907, 12.417], [8.64, 5.703, 7.421], [2.284, 9.833, 9.062], [5.654, 4.928, 6.612], [6.681, 10.021, 8.721], [6.199, 1.047, 9.007], [6.868, 4.28, 13.05], [3.561, 6.336, 10.912], [1.665, 4.835, 9.12], [6.353, 4.644, 8.058], [8.553, 8.902, 7.303], [9.563, 2.251, 10.873], [1.719, 0.686, 8.402], [5.67, 8.933, 11.336], [7.394, 1.966, 9.547], [8.677, 9.501, 11.715], [5.28, 0.871, 10.367], [8.058, 8.279, 12.601], [2.967, 1.622, 5.833], [2.766, 3.223, 5.522], [8.082, 9.222, 8.801], [2.188, 3.916, 7.891], [7.28, 7.822, 9.416], [0.636, 2.558, 10.732], [8.873, 7.211, 5.274], [7.969, 4.474, 8.268], [9.904, 9.843, 5.262], [2.728, 4.519, 6.476], [10.131, 9.676, 12.409], [0.227, 0.651, 5.803], [0.451, 7.987, 6.644], [4.494, 1.259, 5.34], [7.243, 3.256, 11.844], [9.034, 9.527, 10.087], [8.372, 4.372, 9.806], [3.108, 8.462, 9.102], [1.337, 1.604, 9.655], [5.161, 6.534, 10.649], [8.563, 2.838, 5.88], [2.784, 7.721, 10.526], [8.208, 5.837, 5.851], [7.496, 0.165, 11.872], [2.876, 1.287, 7.427], [5.218, 0.397, 13.096], [8.455, 3.114, 7.494], [5.592, 3.574, 5.746], [7.414, 5.785, 12.871], [9.53, 8.482, 6.09], [0.432, 0.506, 7.419], [6.58, 5.996, 5.803], [1.726, 0.815, 5.141], [3.031, 5.226, 9.883], [4.114, 5.325, 6.737], [0.811, 6.047, 8.43], [7.326, 1.817, 5.465], [8.51, 4.942, 19.221], [1.344, 2.399, 12.191], [5.824, 0.001, 11.668], [5.787, 7.932, 10.05], [1.43, 6.865, 7.178], [5.343, 3.295, 16.731], [1.761, 5.754, 6.027], [8.153, 2.945, 10.561], [0.746, 4.071, 10.186], [8.563, 4.352, 5.195], [1.332, 0.287, 14.142], [5.712, 1.647, 7.579], [4.71, 8.529, 8.984], [5.797, 2.002, 6.008], [5.264, 4.333, 13.083], [2.737, 7.598, 7.808], [9.898, 2.016, 5.499], [8.343, 3.268, 22.046], [9.817, 10.267, 23.43], [8.433, 2.074, 16.461], [9.818, 3.267, 23.43], [1.979, 8.517, 22.327], [1.064, 5.224, 16.11], [0.613, 5.015, 23.798], [3.092, 6.767, 22.042], [1.327, 7.381, 17.794], [5.814, 6.769, 21.848], [8.672, 1.519, 23.859], [3.42, 5.017, 23.856], [8.341, 6.77, 22.046], [4.582, 5.056, 19.99], [5.354, 3.308, 19.844], [1.862, 7.024, 15.875], [0.612, 8.518, 23.801], [8.742, 5.817, 17.902], [5.812, 10.268, 21.849], [5.72, 10.194, 19.653], [1.635, 10.177, 18.283], [0.626, 6.784, 19.704], [0.566, 3.267, 21.842], [5.861, 1.517, 23.805], [3.095, 3.268, 22.042], [8.672, 8.52, 23.859], [4.566, 3.266, 23.432], [4.235, 1.674, 19.791], [7.23, 1.519, 22.334], [3.419, 1.518, 23.855], [3.448, 8.374, 16.222], [9.408, 1.529, 13.472], [7.231, 5.018, 22.332], [6.422, 7.192, 17.819], [2.133, 3.481, 16.154], [0.334, 10.06, 19.787], [0.563, 10.266, 21.843], [7.117, 5.058, 20.044], [0.564, 6.768, 21.843], [8.673, 5.02, 23.858], [5.124, 6.726, 16.346], [7.228, 8.519, 22.336], [1.982, 5.016, 22.327], [1.478, 1.557, 20.157], [2.761, 1.417, 18.414], [3.071, 8.61, 18.371], [3.995, 6.758, 18.072], [4.563, 10.267, 23.433], [9.76, 5.275, 20.187], [3.873, 3.354, 17.481], [4.408, 8.557, 19.884], [5.492, 6.829, 19.663], [1.98, 1.518, 22.326], [9.817, 6.768, 23.43], [1.695, 5.0, 20.126], [5.861, 5.017, 23.803], [0.906, 8.117, 14.595], [4.564, 6.766, 23.433], [5.816, 3.267, 21.848], [7.933, 1.602, 18.281], [6.196, 7.737, 14.869], [3.069, 3.482, 14.362], [3.419, 8.517, 23.854], [1.807, 8.402, 20.195], [0.612, 1.518, 23.798], [6.869, 1.526, 20.162], [8.705, 6.764, 15.186], [9.507, 0.672, 18.974], [0.471, 3.432, 19.776], [3.091, 10.268, 22.043], [8.341, 10.268, 22.046], [5.86, 8.517, 23.808], [0.532, 2.944, 15.011], [1.312, 3.029, 18.037], [9.808, 8.328, 19.423], [3.763, 4.9, 13.685], [9.006, 3.388, 18.913], [9.162, 9.696, 15.233], [3.815, 0.131, 15.112], [5.419, 2.004, 15.768], [7.518, 3.599, 14.341], [9.14, 4.369, 15.886], [6.355, 3.108, 18.04], [7.475, 1.095, 14.511], [0.002, 9.546, 14.136], [0.556, 1.849, 13.658], [3.534, 6.031, 15.063], [7.604, 7.192, 13.904], [8.447, 8.328, 17.345], [5.68, 4.795, 16.173], [4.18, 10.331, 18.039], [2.505, 1.472, 16.37], [6.932, 10.358, 17.982], [6.89, 8.551, 20.175]]}, "structure_after_r2SCAN": {"cell_angstrom": [10.5, 10.5, 29.0], "elements": "O O O Si O Si Si Si Si O O O Si O O Si O O Si O Si O O Si O Si O Si O Si O O O O O Si O O Si O Si O O O O O O Si O O O O O O O Si O Si Si Si Si O Si O O O O O Si O O O O Hf O Hf Hf O O O O O O O O O Hf Hf O O O Hf O Hf O O O O Hf O Hf O O O Hf O Hf Hf O O O O Hf Hf Hf O Hf Hf O Hf O O O Hf Hf Hf O O O Hf O Hf O O O O O O O O Hf O O O O O O Ge O O Ac O O Ac O Ac Ge Ge O Ge Ac O O O O O", "tags": "1010011110010111110000110000100011111101010100100001000111101011010101002212212212222111212111222221221121112122122111121111221212211121211112221111111111111111111111", "positions_angstrom": [[3.158, 5.939, 12.384], [8.64, 5.703, 7.421], [2.27, 9.832, 9.052], [5.654, 4.928, 6.612], [6.681, 10.021, 8.721], [6.208, 1.063, 9.008], [7.142, 4.501, 13.073], [3.574, 6.365, 10.881], [1.677, 4.848, 9.112], [6.353, 4.644, 8.058], [8.553, 8.902, 7.303], [9.594, 2.244, 10.798], [1.719, 0.686, 8.402], [5.762, 8.974, 11.364], [7.355, 2.029, 9.584], [8.835, 9.66, 11.632], [5.291, 0.869, 10.357], [8.355, 8.391, 12.51], [2.967, 1.622, 5.833], [2.766, 3.223, 5.522], [8.082, 9.222, 8.801], [2.188, 3.916, 7.891], [7.299, 7.84, 9.426], [0.663, 2.594, 10.693], [8.873, 7.211, 5.274], [7.969, 4.474, 8.268], [9.904, 9.843, 5.262], [2.728, 4.519, 6.476], [10.269, 10.032, 12.291], [0.227, 0.651, 5.803], [0.451, 7.987, 6.644], [4.494, 1.259, 5.34], [7.38, 3.331, 11.945], [9.106, 9.588, 10.001], [8.368, 4.394, 9.807], [3.111, 8.476, 9.093], [1.373, 1.627, 9.637], [5.169, 6.585, 10.623], [8.563, 2.838, 5.88], [2.777, 7.739, 10.51], [8.208, 5.837, 5.851], [7.604, 0.257, 11.794], [2.876, 1.287, 7.427], [5.385, 0.539, 13.059], [8.455, 3.114, 7.494], [5.592, 3.574, 5.746], [7.994, 5.859, 12.856], [9.53, 8.482, 6.09], [0.432, 0.506, 7.419], [6.58, 5.996, 5.803], [1.726, 0.815, 5.141], [3.044, 5.247, 9.861], [4.114, 5.325, 6.737], [0.811, 6.047, 8.43], [7.326, 1.817, 5.465], [8.877, 5.435, 19.187], [1.464, 2.532, 12.101], [5.937, 0.056, 11.646], [5.807, 7.982, 10.063], [1.43, 6.865, 7.178], [5.624, 3.558, 16.631], [1.761, 5.754, 6.027], [8.18, 2.974, 10.588], [0.72, 4.103, 10.14], [8.563, 4.352, 5.195], [1.421, 0.605, 14.142], [5.712, 1.647, 7.579], [4.712, 8.576, 9.006], [5.797, 2.002, 6.008], [5.601, 4.96, 12.985], [2.737, 7.598, 7.808], [9.898, 2.016, 5.499], [8.652, 3.68, 21.872], [10.126, 10.679, 23.257], [8.848, 2.259, 16.381], [10.128, 3.679, 23.257], [2.289, 8.929, 22.154], [1.308, 5.561, 16.064], [0.922, 5.427, 23.625], [3.402, 7.179, 21.869], [1.562, 7.79, 17.652], [6.123, 7.181, 21.675], [8.981, 1.93, 23.686], [3.73, 5.429, 23.683], [8.65, 7.182, 21.873], [4.888, 5.408, 19.88], [5.657, 3.661, 19.663], [2.06, 7.355, 15.758], [0.921, 8.93, 23.628], [9.48, 6.503, 18.123], [6.122, 10.679, 21.676], [5.986, 10.59, 19.498], [1.906, 10.595, 18.133], [0.74, 7.153, 19.522], [0.875, 3.678, 21.669], [6.17, 1.928, 23.632], [3.404, 3.679, 21.869], [8.981, 8.931, 23.686], [4.876, 3.678, 23.259], [4.627, 1.952, 19.674], [7.539, 1.93, 22.161], [3.728, 1.93, 23.682], [3.685, 8.641, 16.078], [9.543, 2.053, 13.444], [7.541, 5.43, 22.159], [6.737, 7.344, 17.657], [2.457, 3.865, 16.062], [0.626, 10.548, 19.643], [0.873, 10.678, 21.67], [7.41, 5.51, 19.85], [0.873, 7.18, 21.67], [8.982, 5.432, 23.685], [5.336, 7.006, 16.228], [7.537, 8.93, 22.162], [2.291, 5.427, 22.154], [1.936, 1.99, 20.041], [3.105, 1.796, 18.291], [3.305, 8.965, 18.264], [4.263, 7.135, 17.986], [4.873, 10.678, 23.26], [9.994, 5.52, 20.325], [4.22, 3.613, 17.51], [4.685, 8.952, 19.748], [5.763, 7.192, 19.512], [2.29, 1.929, 22.153], [10.126, 7.18, 23.257], [1.886, 5.421, 19.89], [6.17, 5.428, 23.63], [1.147, 8.419, 14.405], [4.874, 7.178, 23.26], [6.125, 3.678, 21.675], [8.31, 2.028, 18.221], [6.453, 7.845, 14.706], [3.527, 3.641, 14.328], [3.728, 8.929, 23.681], [2.042, 8.781, 20.027], [0.921, 1.93, 23.625], [7.19, 1.977, 20.036], [8.986, 7.019, 15.184], [9.983, 1.61, 19.241], [0.7, 3.734, 19.606], [3.401, 10.679, 21.87], [8.65, 10.68, 21.873], [6.169, 8.929, 23.634], [0.892, 3.377, 14.867], [1.618, 3.407, 17.906], [10.06, 8.933, 19.281], [4.033, 5.125, 13.642], [9.282, 3.988, 18.528], [9.322, 9.946, 15.055], [3.924, 0.419, 14.991], [5.657, 2.225, 15.743], [7.592, 3.846, 14.454], [9.438, 4.622, 15.861], [6.724, 3.455, 17.872], [7.642, 1.352, 14.448], [0.182, 9.811, 13.999], [0.706, 2.175, 13.635], [3.705, 6.256, 15.003], [7.923, 7.329, 13.838], [8.67, 8.695, 17.222], [5.797, 5.07, 16.058], [4.463, 10.662, 17.863], [2.75, 1.874, 16.27], [7.34, 10.768, 17.944], [7.167, 8.923, 20.003]]}, "run_times": ["melt and quench of 2 cells with the learned potential PET-MAD, 64 runs (166 atoms): 2,563 to 6,130 s each on 4 vCPUs (AMD EPYC, Intel Xeon).", "r²SCAN relaxation, 128 runs (166 atoms): 280 to 3,673 s each on 16 vCPUs (AMD EPYC, Intel Xeon).", "HSE06 single point, 4 runs (166 atoms): 729 to 1,142 s each on 16 vCPUs (AMD EPYC)."]}